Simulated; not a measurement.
{"material": "amorphous Ba₂La₂O₅ on GaN", "family": "amorphous insulators on GaN and silicon carbide", "design": {"channel": "GaN", "host": "Ba", "guest": "La", "share": 0.5, "nitrogen": 0}, "what": "one periodic stack of amorphous Ba₂La₂O₅ and GaN(0001), with two interfaces", "formula": "Ba20Ga120La20H18N120O59", "method": "Quenched from the melt with the learned potential PET-MAD, and partly relaxed in r²SCAN with the channel's inner planes held. The barriers use this stack's line-up, HSE06 edges for the channel, and dielectric-dependent PBE0 edges for the vibrating glass. The channel is two mirrored halves, whose backs are capped with hydrogen and face each other across a gap.", "check_against_measurements": {"summary": "Barriers for holes were compared with 18 photoemission values from three groups, mostly of simple oxides on GaN. A change of insulator within one group's values was 0.63 eV off, against 1.03 eV for predicting no change, but among the metal oxides alone it was hardly better than predicting no change. Barriers for electrons failed the same check (1.6 eV off, no better than no change), and oxynitrides, the interface's own dipole and the other properties are unchecked.", "properties": {"barrier for holes": {"bar": "missed, with an error in a change of 0.63 eV, where 0.5 was allowed and predicting no change gives 1.03", "least_change_taken_as_resolved": "0.65 eV"}}, "failed": {"barrier for electrons": "an error in a change of 1.63 eV, against a bar of 0.50 and 1.60 for predicting no change"}}, "known_limit": "Against 12 measured cases on GaN and SiC, ten of this method's conduction edges were within about 0.8 eV, as often high as low. MgO's was about 3 eV too low, and that of an oxide of Al and Ti 1.5 eV too high. So a change in the barrier for electrons between insulators was no better than predicting none.", "caveats": ["By our own rule, a cell is partly crystallised if its cations' strongest Bragg peak is over half a perfect crystal's. Glassy ones have 0.15 to 0.4 of it, and some lie between.", "The hybrid's gaps of these glasses can miss those of real films by about 2 eV either way. Silica's is 9.9 eV against a measured 8.9 (Afanas'ev and Stesmans, 2000), and MgO's barriers on GaN are 2.3 eV for holes and 0.1 for electrons, against a measured 1.2 and 2.8 (Supardan and colleagues, 2019)."], "against_photoemission": "This very pair wasn't compared. In the check's La₂O₃ on GaN, the barrier for holes is 0.97 eV below one group's measured value. This design may miss by another amount.", "quench_ps": 13.8, "partly_crystallised": false, "strongest_bragg_peak_of_the_cations": 0.278, "barriers_ev": {"electrons": 1.332, "holes": -0.241}, "r2scan_gap_at_one_k_point_ev": 1.674, "largest_force_left_ev_angstrom": 0.393, "structure_from_learned_potential": {"lattice_angstrom": [[9.567, 5.524, 0.0], [-9.567, 5.524, 0.0], [0.0, 0.0, 50.254]], "sites_fractional": [["Ga", 0.0025, 0.4998, 0.561], ["Ga", 0.171, 0.8349, 0.5507], ["Ga", 0.9875, 0.9884, 0.5607], ["Ga", 0.1652, 0.3284, 0.5617], ["Ga", 0.3354, 0.6642, 0.551], ["Ga", 0.3321, 0.1686, 0.5618], ["Ga", 0.5067, 0.5166, 0.5562], ["Ga", 0.654, 0.8088, 0.5562], ["Ga", 0.4947, 0.9882, 0.5606], ["Ga", 0.6616, 0.3377, 0.561], ["Ga", 0.8382, 0.662, 0.5488], ["Ga", 0.8208, 0.1578, 0.5609], ["N", 0.1682, 0.6657, 0.5448], ["N", 0.336, 0.0034, 0.5461], ["N", 0.1589, 0.1576, 0.5479], ["N", 0.3292, 0.4949, 0.5447], ["N", 0.501, 0.8299, 0.5438], ["N", 0.4952, 0.339, 0.5469], ["N", 0.6761, 0.6636, 0.541], ["N", 0.8214, 0.9885, 0.5469], ["N", 0.6562, 0.1646, 0.5476], ["N", 0.8357, 0.4936, 0.5453], ["N", 0.0031, 0.8321, 0.5443], ["N", 0.9959, 0.3284, 0.548], ["Ga", 0.1651, 0.6644, 0.5049], ["Ga", 0.337, 0.0041, 0.5064], ["Ga", 0.1662, 0.1658, 0.5082], ["Ga", 0.3318, 0.4964, 0.5056], ["Ga", 0.5017, 0.8355, 0.5052], ["Ga", 0.4996, 0.3334, 0.5075], ["Ga", 0.666, 0.6665, 0.5033], ["Ga", 0.8324, 0.9998, 0.5075], ["Ga", 0.6659, 0.1667, 0.508], ["Ga", 0.833, 0.4953, 0.5059], ["Ga", 0.0007, 0.836, 0.5045], ["Ga", 0.9995, 0.3316, 0.5083], ["N", 0.0, 0.5, 0.4939], ["N", 0.1667, 0.8333, 0.4939], ["N", 0.0, 0.0, 0.4939], ["N", 0.1667, 0.3333, 0.4939], ["N", 0.3333, 0.6667, 0.4939], ["N", 0.3333, 0.1667, 0.4939], ["N", 0.5, 0.5, 0.4939], ["N", 0.6667, 0.8333, 0.4939], ["N", 0.5, 0.0, 0.4939], ["N", 0.6667, 0.3333, 0.4939], ["N", 0.8333, 0.6667, 0.4939], ["N", 0.8333, 0.1667, 0.4939], ["Ga", 0.0, 0.5, 0.4549], ["Ga", 0.1667, 0.8333, 0.4549], ["Ga", 0.0, 0.0, 0.4549], ["Ga", 0.1667, 0.3333, 0.4549], ["Ga", 0.3333, 0.6667, 0.4549], ["Ga", 0.3333, 0.1667, 0.4549], ["Ga", 0.5, 0.5, 0.4549], ["Ga", 0.6667, 0.8333, 0.4549], ["Ga", 0.5, 0.0, 0.4549], ["Ga", 0.6667, 0.3333, 0.4549], ["Ga", 0.8333, 0.6667, 0.4549], ["Ga", 0.8333, 0.1667, 0.4549], ["N", 0.1667, 0.6667, 0.4422], ["N", 0.3333, 1.0, 0.4422], ["N", 0.1667, 0.1667, 0.4422], ["N", 0.3333, 0.5, 0.4422], ["N", 0.5, 0.8333, 0.4422], ["N", 0.5, 0.3333, 0.4422], ["N", 0.6667, 0.6667, 0.4422], ["N", 0.8333, 1.0, 0.4422], ["N", 0.6667, 0.1667, 0.4422], ["N", 0.8333, 0.5, 0.4422], ["N", 0.0, 0.8333, 0.4422], ["N", 1.0, 0.3333, 0.4422], ["Ga", 0.1667, 0.6667, 0.4033], ["Ga", 0.3333, 1.0, 0.4033], ["Ga", 0.1667, 0.1667, 0.4033], ["Ga", 0.3333, 0.5, 0.4033], ["Ga", 0.5, 0.8333, 0.4033], ["Ga", 0.5, 0.3333, 0.4033], ["Ga", 0.6667, 0.6667, 0.4033], ["Ga", 0.8333, 1.0, 0.4033], ["Ga", 0.6667, 0.1667, 0.4033], ["Ga", 0.8333, 0.5, 0.4033], ["Ga", 0.0, 0.8333, 0.4033], ["Ga", 1.0, 0.3333, 0.4033], ["N", 0.0, 0.5, 0.3905], ["N", 0.1667, 0.8333, 0.3905], ["N", 0.0, 0.0, 0.3905], ["N", 0.1667, 0.3333, 0.3905], ["N", 0.3333, 0.6667, 0.3905], ["N", 0.3333, 0.1667, 0.3905], ["N", 0.5, 0.5, 0.3905], ["N", 0.6667, 0.8333, 0.3905], ["N", 0.5, 0.0, 0.3905], ["N", 0.6667, 0.3333, 0.3905], ["N", 0.8333, 0.6667, 0.3905], ["N", 0.8333, 0.1667, 0.3905], ["Ga", 0.0, 0.5, 0.3516], ["Ga", 0.1667, 0.8333, 0.3516], ["Ga", 0.0, 0.0, 0.3516], ["Ga", 0.1667, 0.3333, 0.3516], ["Ga", 0.3333, 0.6667, 0.3516], ["Ga", 0.3333, 0.1667, 0.3516], ["Ga", 0.5, 0.5, 0.3516], ["Ga", 0.6667, 0.8333, 0.3516], ["Ga", 0.5, 0.0, 0.3516], ["Ga", 0.6667, 0.3333, 0.3516], ["Ga", 0.8333, 0.6667, 0.3516], ["Ga", 0.8333, 0.1667, 0.3516], ["N", 0.1667, 0.6667, 0.3389], ["N", 0.3333, 1.0, 0.3389], ["N", 0.1667, 0.1667, 0.3389], ["N", 0.3333, 0.5, 0.3389], ["N", 0.5, 0.8333, 0.3389], ["N", 0.5, 0.3333, 0.3389], ["N", 0.6667, 0.6667, 0.3389], ["N", 0.8333, 1.0, 0.3389], ["N", 0.6667, 0.1667, 0.3389], ["N", 0.8333, 0.5, 0.3389], ["N", 0.0, 0.8333, 0.3389], ["N", 1.0, 0.3333, 0.3389], ["H", 0.3333, 1.0, 0.3186], ["H", 0.1667, 0.1667, 0.3186], ["H", 0.3333, 0.5, 0.3186], ["H", 0.5, 0.8333, 0.3186], ["H", 0.6667, 0.6667, 0.3186], ["H", 0.6667, 0.1667, 0.3186], ["H", 0.8333, 0.5, 0.3186], ["H", 0.0, 0.8333, 0.3186], ["H", 1.0, 0.3333, 0.3186], ["Ga", 0.0005, 0.4993, 0.9995], ["Ga", 0.1676, 0.8298, 0.9969], ["Ga", 0.0005, 0.998, 0.0074], ["Ga", 0.1669, 0.3359, 0.9994], ["Ga", 0.3418, 0.6708, 0.9981], ["Ga", 0.3296, 0.1635, 0.9972], ["Ga", 0.495, 0.4953, 0.0084], ["Ga", 0.6658, 0.8313, 0.0098], ["Ga", 0.5093, 0.0112, 0.9971], ["Ga", 0.6746, 0.3456, 0.9975], ["Ga", 0.8313, 0.678, 0.9994], ["Ga", 0.8424, 0.1643, 0.998], ["N", 0.1722, 0.6668, 0.0115], ["N", 0.3356, 0.0002, 0.0107], ["N", 0.1668, 0.1677, 0.0126], ["N", 0.3321, 0.5016, 0.0138], ["N", 0.5029, 0.8407, 0.0127], ["N", 0.4983, 0.3289, 0.012], ["N", 0.6617, 0.6623, 0.0152], ["N", 0.8336, 0.9972, 0.015], ["N", 0.6771, 0.1763, 0.0107], ["N", 0.8376, 0.5116, 0.0121], ["N", 0.0046, 0.8337, 0.0134], ["N", 0.0008, 0.3325, 0.0128], ["Ga", 0.1668, 0.6666, 0.0507], ["Ga", 0.3332, 0.9993, 0.0502], ["Ga", 0.1694, 0.1692, 0.0522], ["Ga", 0.3307, 0.5006, 0.0527], ["Ga", 0.4964, 0.8344, 0.0523], ["Ga", 0.5002, 0.3295, 0.052], ["Ga", 0.668, 0.6654, 0.0543], ["Ga", 0.8346, 0.0028, 0.0541], ["Ga", 0.6683, 0.1681, 0.0503], ["Ga", 0.8341, 0.5008, 0.051], ["Ga", 0.0015, 0.8313, 0.0524], ["Ga", 0.9997, 0.3335, 0.0514], ["N", 0.0, 0.5, 0.0644], ["N", 0.1667, 0.8333, 0.0644], ["N", 0.0, 0.0, 0.0644], ["N", 0.1667, 0.3333, 0.0644], ["N", 0.3333, 0.6667, 0.0644], ["N", 0.3333, 0.1667, 0.0644], ["N", 0.5, 0.5, 0.0644], ["N", 0.6667, 0.8333, 0.0644], ["N", 0.5, 0.0, 0.0644], ["N", 0.6667, 0.3333, 0.0644], ["N", 0.8333, 0.6667, 0.0644], ["N", 0.8333, 0.1667, 0.0644], ["Ga", 0.0, 0.5, 0.1034], ["Ga", 0.1667, 0.8333, 0.1034], ["Ga", 0.0, 0.0, 0.1034], ["Ga", 0.1667, 0.3333, 0.1034], ["Ga", 0.3333, 0.6667, 0.1034], ["Ga", 0.3333, 0.1667, 0.1034], ["Ga", 0.5, 0.5, 0.1034], ["Ga", 0.6667, 0.8333, 0.1034], ["Ga", 0.5, 0.0, 0.1034], ["Ga", 0.6667, 0.3333, 0.1034], ["Ga", 0.8333, 0.6667, 0.1034], ["Ga", 0.8333, 0.1667, 0.1034], ["N", 0.1667, 0.6667, 0.1161], ["N", 0.3333, 1.0, 0.1161], ["N", 0.1667, 0.1667, 0.1161], ["N", 0.3333, 0.5, 0.1161], ["N", 0.5, 0.8333, 0.1161], ["N", 0.5, 0.3333, 0.1161], ["N", 0.6667, 0.6667, 0.1161], ["N", 0.8333, 1.0, 0.1161], ["N", 0.6667, 0.1667, 0.1161], ["N", 0.8333, 0.5, 0.1161], ["N", 0.0, 0.8333, 0.1161], ["N", 1.0, 0.3333, 0.1161], ["Ga", 0.1667, 0.6667, 0.155], ["Ga", 0.3333, 1.0, 0.155], ["Ga", 0.1667, 0.1667, 0.155], ["Ga", 0.3333, 0.5, 0.155], ["Ga", 0.5, 0.8333, 0.155], ["Ga", 0.5, 0.3333, 0.155], ["Ga", 0.6667, 0.6667, 0.155], ["Ga", 0.8333, 1.0, 0.155], ["Ga", 0.6667, 0.1667, 0.155], ["Ga", 0.8333, 0.5, 0.155], ["Ga", 0.0, 0.8333, 0.155], ["Ga", 1.0, 0.3333, 0.155], ["N", 0.0, 0.5, 0.1678], ["N", 0.1667, 0.8333, 0.1678], ["N", 0.0, 0.0, 0.1678], ["N", 0.1667, 0.3333, 0.1678], ["N", 0.3333, 0.6667, 0.1678], ["N", 0.3333, 0.1667, 0.1678], ["N", 0.5, 0.5, 0.1678], ["N", 0.6667, 0.8333, 0.1678], ["N", 0.5, 0.0, 0.1678], ["N", 0.6667, 0.3333, 0.1678], ["N", 0.8333, 0.6667, 0.1678], ["N", 0.8333, 0.1667, 0.1678], ["Ga", 0.0, 0.5, 0.2067], ["Ga", 0.1667, 0.8333, 0.2067], ["Ga", 0.0, 0.0, 0.2067], ["Ga", 0.1667, 0.3333, 0.2067], ["Ga", 0.3333, 0.6667, 0.2067], ["Ga", 0.3333, 0.1667, 0.2067], ["Ga", 0.5, 0.5, 0.2067], ["Ga", 0.6667, 0.8333, 0.2067], ["Ga", 0.5, 0.0, 0.2067], ["Ga", 0.6667, 0.3333, 0.2067], ["Ga", 0.8333, 0.6667, 0.2067], ["Ga", 0.8333, 0.1667, 0.2067], ["N", 0.1667, 0.6667, 0.2195], ["N", 0.3333, 1.0, 0.2195], ["N", 0.1667, 0.1667, 0.2195], ["N", 0.3333, 0.5, 0.2195], ["N", 0.5, 0.8333, 0.2195], ["N", 0.5, 0.3333, 0.2195], ["N", 0.6667, 0.6667, 0.2195], ["N", 0.8333, 1.0, 0.2195], ["N", 0.6667, 0.1667, 0.2195], ["N", 0.8333, 0.5, 0.2195], ["N", 0.0, 0.8333, 0.2195], ["N", 1.0, 0.3333, 0.2195], ["H", 0.3333, 1.0, 0.2398], ["H", 0.1667, 0.1667, 0.2398], ["H", 0.3333, 0.5, 0.2398], ["H", 0.5, 0.8333, 0.2398], ["H", 0.6667, 0.6667, 0.2398], ["H", 0.6667, 0.1667, 0.2398], ["H", 0.8333, 0.5, 0.2398], ["H", 0.0, 0.8333, 0.2398], ["H", 1.0, 0.3333, 0.2398], ["La", 0.5141, 0.9062, 0.6836], ["O", 0.0798, 0.9859, 0.6988], ["Ba", 0.1763, 0.76, 0.8755], ["O", 0.3843, 0.6724, 0.963], ["O", 0.6035, 0.5837, 0.7389], ["O", 0.4966, 0.4412, 0.8549], ["Ba", 0.0837, 0.0047, 0.7488], ["O", 0.1017, 0.5287, 0.7128], ["O", 0.2391, 0.9409, 0.8367], ["O", 0.093, 0.2281, 0.6613], ["O", 0.8289, 0.808, 0.7723], ["O", 0.4523, 0.9171, 0.5944], ["O", 0.7422, 0.0219, 0.9068], ["O", 0.7866, 0.25, 0.7177], ["O", 0.3985, 0.3979, 0.6942], ["Ba", 0.2604, 0.725, 0.6246], ["La", 0.2154, 0.4361, 0.6861], ["O", 0.2328, 0.5974, 0.8491], ["O", 0.729, 0.5532, 0.9099], ["O", 0.0316, 0.5533, 0.5954], ["La", 0.7519, 0.3614, 0.6809], ["O", 0.1439, 0.8118, 0.9609], ["O", 0.6411, 0.475, 0.6544], ["O", 0.8725, 0.1188, 0.9644], ["O", 0.2338, 0.9046, 0.6502], ["La", 0.697, 0.4262, 0.8715], ["O", 0.5549, 0.6574, 0.5845], ["Ba", 0.643, 0.8662, 0.9439], ["O", 0.6622, 0.0697, 0.7867], ["O", 0.3477, 0.1631, 0.7336], ["Ba", 0.0339, 0.3611, 0.8695], ["O", 0.3913, 0.6649, 0.6643], ["La", 0.6, 0.7592, 0.7606], ["O", 0.0418, 0.568, 0.9099], ["O", 0.9509, 0.254, 0.821], ["O", 0.6689, 0.858, 0.7092], ["Ba", 0.2298, 0.5026, 0.802], ["La", 0.2363, 0.7199, 0.7449], ["La", 0.6313, 0.6188, 0.6881], ["O", 0.812, 0.7389, 0.9666], ["O", 0.9897, 0.4801, 0.9633], ["La", 0.1871, 0.5262, 0.9374], ["O", 0.9447, 0.4946, 0.6544], ["O", 0.5459, 0.661, 0.8054], ["O", 0.665, 0.3845, 0.5959], ["O", 0.5816, 0.926, 0.8425], ["O", 0.1307, 0.2805, 0.7276], ["O", 0.2923, 0.802, 0.7879], ["Ba", 0.7124, 0.8896, 0.6189], ["O", 0.5246, 0.149, 0.676], ["O", 0.7903, 0.1337, 0.5965], ["La", 0.8175, 0.5958, 0.7513], ["O", 0.3829, 0.9029, 0.718], ["La", 0.8876, 0.0153, 0.685], ["Ba", 0.9844, 0.3197, 0.624], ["O", 0.5003, 0.2012, 0.9021], ["La", 0.7931, 0.3244, 0.8075], ["Ba", 0.5569, 0.1427, 0.622], ["O", 0.0508, 0.7665, 0.7439], ["Ba", 0.4953, 0.3898, 0.9334], ["La", 0.3722, 0.3845, 0.7448], ["Ba", 0.0502, 0.7362, 0.8068], ["La", 0.9058, 0.624, 0.9401], ["Ba", 0.7776, 0.2515, 0.9358], ["O", 0.821, 0.8152, 0.6598], ["Ba", 0.7985, 0.9906, 0.8145], ["O", 0.572, 0.2168, 0.8342], ["O", 0.7912, 0.2912, 0.882], ["Ba", 0.4461, 0.4228, 0.6186], ["O", 0.3983, 0.8687, 0.9018], ["O", 0.7956, 0.5598, 0.7055], ["La", 0.0939, 0.1452, 0.9365], ["O", 0.309, 0.1613, 0.9611], ["O", 0.683, 0.3927, 0.9624], ["O", 0.1992, 0.3517, 0.5971], ["La", 0.3345, 0.9886, 0.9339], ["O", 0.7232, 0.0398, 0.6578], ["La", 0.3204, 0.1381, 0.69], ["Ba", 0.4795, 0.6722, 0.8588], ["La", 0.4479, 0.9832, 0.8152], ["Ba", 0.1308, 0.0434, 0.6278], ["La", 0.9803, 0.3499, 0.7419], ["Ba", 0.0532, 0.7405, 0.6882], ["O", 0.3484, 0.1679, 0.5979], ["O", 0.1734, 0.0306, 0.9092], ["O", 0.1658, 0.3304, 0.9097], ["La", 0.5525, 0.4524, 0.8101], ["O", 0.3576, 0.5951, 0.7532], ["O", 0.1885, 0.3467, 0.9638], ["Ba", 0.8493, 0.6038, 0.6221], ["O", 0.9954, 0.5016, 0.7765], ["O", 0.5332, 0.022, 0.9611], ["O", 0.6676, 0.3838, 0.7749], ["Ba", 0.5626, 0.1388, 0.7452], ["O", 0.9418, 0.9178, 0.5944], ["Ba", 0.3107, 0.1659, 0.8658], ["O", 0.826, 0.5261, 0.831], ["O", 0.3406, 0.3441, 0.7902], ["La", 0.6021, 0.0608, 0.8805]]}, "structure_after_r2scan": {"lattice_angstrom": [[9.567, 5.524, 0.0], [-9.567, 5.524, 0.0], [0.0, 0.0, 50.254]], "sites_fractional": [["Ga", 0.0042, 0.5068, 0.5612], ["Ga", 0.1766, 0.835, 0.5514], ["Ga", 0.9847, 0.9845, 0.5589], ["Ga", 0.162, 0.3347, 0.5606], ["Ga", 0.3554, 0.6654, 0.5575], ["Ga", 0.3297, 0.1708, 0.5624], ["Ga", 0.4996, 0.5136, 0.5562], ["Ga", 0.6575, 0.8209, 0.5552], ["Ga", 0.4972, 0.9944, 0.5603], ["Ga", 0.6661, 0.3435, 0.5611], ["Ga", 0.8443, 0.6807, 0.5548], ["Ga", 0.8247, 0.1621, 0.56], ["N", 0.1805, 0.668, 0.5467], ["N", 0.3374, 0.008, 0.5461], ["N", 0.156, 0.16, 0.5482], ["N", 0.327, 0.4925, 0.5433], ["N", 0.5028, 0.8375, 0.5434], ["N", 0.4957, 0.3396, 0.5472], ["N", 0.6747, 0.6668, 0.5435], ["N", 0.8251, 0.9944, 0.5454], ["N", 0.66, 0.17, 0.5473], ["N", 0.8378, 0.5081, 0.5464], ["N", 0.0119, 0.8363, 0.543], ["N", 0.9935, 0.3339, 0.5471], ["Ga", 0.1681, 0.6643, 0.5067], ["Ga", 0.3367, 0.0042, 0.5068], ["Ga", 0.1657, 0.1663, 0.5086], ["Ga", 0.3314, 0.4981, 0.5057], ["Ga", 0.4999, 0.8346, 0.5056], ["Ga", 0.4993, 0.3337, 0.5079], ["Ga", 0.6671, 0.6662, 0.505], ["Ga", 0.8326, 0.0006, 0.5068], ["Ga", 0.6658, 0.1672, 0.5082], ["Ga", 0.8336, 0.4992, 0.5073], ["Ga", 0.0008, 0.8345, 0.5047], ["Ga", 0.9991, 0.3329, 0.5081], ["N", 0.0, 0.5, 0.4939], ["N", 0.1667, 0.8333, 0.4939], ["N", 0.0, 0.0, 0.4939], ["N", 0.1667, 0.3333, 0.4939], ["N", 0.3333, 0.6667, 0.4939], ["N", 0.3333, 0.1667, 0.4939], ["N", 0.5, 0.5, 0.4939], ["N", 0.6667, 0.8333, 0.4939], ["N", 0.5, 0.0, 0.4939], ["N", 0.6667, 0.3333, 0.4939], ["N", 0.8333, 0.6667, 0.4939], ["N", 0.8333, 0.1667, 0.4939], ["Ga", 0.0, 0.5, 0.4549], ["Ga", 0.1667, 0.8333, 0.4549], ["Ga", 0.0, 0.0, 0.4549], ["Ga", 0.1667, 0.3333, 0.4549], ["Ga", 0.3333, 0.6667, 0.4549], ["Ga", 0.3333, 0.1667, 0.4549], ["Ga", 0.5, 0.5, 0.4549], ["Ga", 0.6667, 0.8333, 0.4549], ["Ga", 0.5, 0.0, 0.4549], ["Ga", 0.6667, 0.3333, 0.4549], ["Ga", 0.8333, 0.6667, 0.4549], ["Ga", 0.8333, 0.1667, 0.4549], ["N", 0.1667, 0.6667, 0.4422], ["N", 0.3333, 1.0, 0.4422], ["N", 0.1667, 0.1667, 0.4422], ["N", 0.3333, 0.5, 0.4422], ["N", 0.5, 0.8333, 0.4422], ["N", 0.5, 0.3333, 0.4422], ["N", 0.6667, 0.6667, 0.4422], ["N", 0.8333, 1.0, 0.4422], ["N", 0.6667, 0.1667, 0.4422], ["N", 0.8333, 0.5, 0.4422], ["N", 0.0, 0.8333, 0.4422], ["N", 1.0, 0.3333, 0.4422], ["Ga", 0.1667, 0.6667, 0.4033], ["Ga", 0.3333, 1.0, 0.4033], ["Ga", 0.1667, 0.1667, 0.4033], ["Ga", 0.3333, 0.5, 0.4033], ["Ga", 0.5, 0.8333, 0.4033], ["Ga", 0.5, 0.3333, 0.4033], ["Ga", 0.6667, 0.6667, 0.4033], ["Ga", 0.8333, 1.0, 0.4033], ["Ga", 0.6667, 0.1667, 0.4033], ["Ga", 0.8333, 0.5, 0.4033], ["Ga", 0.0, 0.8333, 0.4033], ["Ga", 1.0, 0.3333, 0.4033], ["N", 0.0, 0.5, 0.3905], ["N", 0.1667, 0.8333, 0.3905], ["N", 0.0, 0.0, 0.3905], ["N", 0.1667, 0.3333, 0.3905], ["N", 0.3333, 0.6667, 0.3905], ["N", 0.3333, 0.1667, 0.3905], ["N", 0.5, 0.5, 0.3905], ["N", 0.6667, 0.8333, 0.3905], ["N", 0.5, 0.0, 0.3905], ["N", 0.6667, 0.3333, 0.3905], ["N", 0.8333, 0.6667, 0.3905], ["N", 0.8333, 0.1667, 0.3905], ["Ga", 0.0, 0.5, 0.3516], ["Ga", 0.1667, 0.8333, 0.3516], ["Ga", 0.0, 0.0, 0.3516], ["Ga", 0.1667, 0.3333, 0.3516], ["Ga", 0.3333, 0.6667, 0.3516], ["Ga", 0.3333, 0.1667, 0.3516], ["Ga", 0.5, 0.5, 0.3516], ["Ga", 0.6667, 0.8333, 0.3516], ["Ga", 0.5, 0.0, 0.3516], ["Ga", 0.6667, 0.3333, 0.3516], ["Ga", 0.8333, 0.6667, 0.3516], ["Ga", 0.8333, 0.1667, 0.3516], ["N", 0.1667, 0.6667, 0.3389], ["N", 0.3333, 1.0, 0.3389], ["N", 0.1667, 0.1667, 0.3389], ["N", 0.3333, 0.5, 0.3389], ["N", 0.5, 0.8333, 0.3389], ["N", 0.5, 0.3333, 0.3389], ["N", 0.6667, 0.6667, 0.3389], ["N", 0.8333, 1.0, 0.3389], ["N", 0.6667, 0.1667, 0.3389], ["N", 0.8333, 0.5, 0.3389], ["N", 0.0, 0.8333, 0.3389], ["N", 1.0, 0.3333, 0.3389], ["H", 0.3333, 1.0, 0.3186], ["H", 0.1667, 0.1667, 0.3186], ["H", 0.3333, 0.5, 0.3186], ["H", 0.5, 0.8333, 0.3186], ["H", 0.6667, 0.6667, 0.3186], ["H", 0.6667, 0.1667, 0.3186], ["H", 0.8333, 0.5, 0.3186], ["H", 0.0, 0.8333, 0.3186], ["H", 1.0, 0.3333, 0.3186], ["Ga", 0.9997, 0.4993, 0.9993], ["Ga", 0.1667, 0.8287, 0.9974], ["Ga", 0.997, 0.9943, 0.0054], ["Ga", 0.1655, 0.3356, 0.9991], ["Ga", 0.3412, 0.67, 0.9976], ["Ga", 0.3268, 0.1618, 0.9974], ["Ga", 0.4943, 0.4946, 0.0076], ["Ga", 0.6704, 0.8291, 0.0059], ["Ga", 0.5079, 0.0103, 0.9969], ["Ga", 0.6729, 0.3468, 0.9975], ["Ga", 0.8316, 0.6788, 0.0002], ["Ga", 0.8404, 0.1645, 0.9977], ["N", 0.1722, 0.6657, 0.0117], ["N", 0.3349, 0.9992, 0.0111], ["N", 0.1632, 0.1658, 0.0125], ["N", 0.3317, 0.501, 0.0136], ["N", 0.5064, 0.8397, 0.0119], ["N", 0.4962, 0.3278, 0.0124], ["N", 0.6604, 0.6602, 0.0154], ["N", 0.833, 0.997, 0.0146], ["N", 0.6759, 0.1769, 0.0107], ["N", 0.8375, 0.5119, 0.0124], ["N", 0.0054, 0.8339, 0.014], ["N", 0.9994, 0.3322, 0.0128], ["Ga", 0.167, 0.6665, 0.0504], ["Ga", 0.3332, 0.9992, 0.0501], ["Ga", 0.168, 0.1682, 0.0516], ["Ga", 0.3308, 0.5005, 0.0522], ["Ga", 0.4984, 0.8345, 0.0512], ["Ga", 0.4998, 0.3297, 0.0517], ["Ga", 0.6674, 0.666, 0.0539], ["Ga", 0.8338, 0.0019, 0.0531], ["Ga", 0.6683, 0.1682, 0.0499], ["Ga", 0.8343, 0.5011, 0.0508], ["Ga", 0.0018, 0.8323, 0.0523], ["Ga", 0.9996, 0.3334, 0.051], ["N", 0.0, 0.5, 0.0644], ["N", 0.1667, 0.8333, 0.0644], ["N", 0.0, 0.0, 0.0644], ["N", 0.1667, 0.3333, 0.0644], ["N", 0.3333, 0.6667, 0.0644], ["N", 0.3333, 0.1667, 0.0644], ["N", 0.5, 0.5, 0.0644], ["N", 0.6667, 0.8333, 0.0644], ["N", 0.5, 0.0, 0.0644], ["N", 0.6667, 0.3333, 0.0644], ["N", 0.8333, 0.6667, 0.0644], ["N", 0.8333, 0.1667, 0.0644], ["Ga", 0.0, 0.5, 0.1034], ["Ga", 0.1667, 0.8333, 0.1034], ["Ga", 0.0, 0.0, 0.1034], ["Ga", 0.1667, 0.3333, 0.1034], ["Ga", 0.3333, 0.6667, 0.1034], ["Ga", 0.3333, 0.1667, 0.1034], ["Ga", 0.5, 0.5, 0.1034], ["Ga", 0.6667, 0.8333, 0.1034], ["Ga", 0.5, 0.0, 0.1034], ["Ga", 0.6667, 0.3333, 0.1034], ["Ga", 0.8333, 0.6667, 0.1034], ["Ga", 0.8333, 0.1667, 0.1034], ["N", 0.1667, 0.6667, 0.1161], ["N", 0.3333, 1.0, 0.1161], ["N", 0.1667, 0.1667, 0.1161], ["N", 0.3333, 0.5, 0.1161], ["N", 0.5, 0.8333, 0.1161], ["N", 0.5, 0.3333, 0.1161], ["N", 0.6667, 0.6667, 0.1161], ["N", 0.8333, 1.0, 0.1161], ["N", 0.6667, 0.1667, 0.1161], ["N", 0.8333, 0.5, 0.1161], ["N", 0.0, 0.8333, 0.1161], ["N", 1.0, 0.3333, 0.1161], ["Ga", 0.1667, 0.6667, 0.155], ["Ga", 0.3333, 1.0, 0.155], ["Ga", 0.1667, 0.1667, 0.155], ["Ga", 0.3333, 0.5, 0.155], ["Ga", 0.5, 0.8333, 0.155], ["Ga", 0.5, 0.3333, 0.155], ["Ga", 0.6667, 0.6667, 0.155], ["Ga", 0.8333, 1.0, 0.155], ["Ga", 0.6667, 0.1667, 0.155], ["Ga", 0.8333, 0.5, 0.155], ["Ga", 0.0, 0.8333, 0.155], ["Ga", 1.0, 0.3333, 0.155], ["N", 0.0, 0.5, 0.1678], ["N", 0.1667, 0.8333, 0.1678], ["N", 0.0, 0.0, 0.1678], ["N", 0.1667, 0.3333, 0.1678], ["N", 0.3333, 0.6667, 0.1678], ["N", 0.3333, 0.1667, 0.1678], ["N", 0.5, 0.5, 0.1678], ["N", 0.6667, 0.8333, 0.1678], ["N", 0.5, 0.0, 0.1678], ["N", 0.6667, 0.3333, 0.1678], ["N", 0.8333, 0.6667, 0.1678], ["N", 0.8333, 0.1667, 0.1678], ["Ga", 0.0, 0.5, 0.2067], ["Ga", 0.1667, 0.8333, 0.2067], ["Ga", 0.0, 0.0, 0.2067], ["Ga", 0.1667, 0.3333, 0.2067], ["Ga", 0.3333, 0.6667, 0.2067], ["Ga", 0.3333, 0.1667, 0.2067], ["Ga", 0.5, 0.5, 0.2067], ["Ga", 0.6667, 0.8333, 0.2067], ["Ga", 0.5, 0.0, 0.2067], ["Ga", 0.6667, 0.3333, 0.2067], ["Ga", 0.8333, 0.6667, 0.2067], ["Ga", 0.8333, 0.1667, 0.2067], ["N", 0.1667, 0.6667, 0.2195], ["N", 0.3333, 1.0, 0.2195], ["N", 0.1667, 0.1667, 0.2195], ["N", 0.3333, 0.5, 0.2195], ["N", 0.5, 0.8333, 0.2195], ["N", 0.5, 0.3333, 0.2195], ["N", 0.6667, 0.6667, 0.2195], ["N", 0.8333, 1.0, 0.2195], ["N", 0.6667, 0.1667, 0.2195], ["N", 0.8333, 0.5, 0.2195], ["N", 0.0, 0.8333, 0.2195], ["N", 1.0, 0.3333, 0.2195], ["H", 0.3333, 1.0, 0.2398], ["H", 0.1667, 0.1667, 0.2398], ["H", 0.3333, 0.5, 0.2398], ["H", 0.5, 0.8333, 0.2398], ["H", 0.6667, 0.6667, 0.2398], ["H", 0.6667, 0.1667, 0.2398], ["H", 0.8333, 0.5, 0.2398], ["H", 0.0, 0.8333, 0.2398], ["H", 1.0, 0.3333, 0.2398], ["La", 0.5077, 0.9325, 0.6858], ["O", 0.0602, 0.0043, 0.6985], ["Ba", 0.1552, 0.7625, 0.8749], ["O", 0.3793, 0.6692, 0.9626], ["O", 0.5669, 0.6162, 0.7387], ["O", 0.4734, 0.4515, 0.8573], ["Ba", 0.057, 0.0364, 0.7495], ["O", 0.0859, 0.5654, 0.711], ["O", 0.2302, 0.9617, 0.8389], ["O", 0.136, 0.2646, 0.6576], ["O", 0.7893, 0.8449, 0.7721], ["O", 0.4536, 0.9286, 0.5944], ["O", 0.7269, 0.0331, 0.9061], ["O", 0.7566, 0.2677, 0.7176], ["O", 0.3807, 0.4342, 0.6955], ["Ba", 0.2518, 0.7247, 0.6228], ["La", 0.2004, 0.471, 0.6852], ["O", 0.2123, 0.6001, 0.8508], ["O", 0.7195, 0.5633, 0.9114], ["O", 0.0196, 0.556, 0.5958], ["La", 0.708, 0.3737, 0.6819], ["O", 0.1374, 0.8087, 0.9618], ["O", 0.616, 0.5004, 0.6537], ["O", 0.8637, 0.1184, 0.964], ["O", 0.1628, 0.8534, 0.6449], ["La", 0.6846, 0.4474, 0.8704], ["O", 0.502, 0.66, 0.5818], ["Ba", 0.6282, 0.8705, 0.9414], ["O", 0.6474, 0.1088, 0.7874], ["O", 0.3211, 0.1859, 0.7321], ["Ba", 0.0069, 0.3698, 0.8696], ["O", 0.3923, 0.6918, 0.6652], ["La", 0.5469, 0.7737, 0.7645], ["O", 0.0284, 0.5732, 0.9109], ["O", 0.9351, 0.2797, 0.8202], ["O", 0.6734, 0.881, 0.7015], ["Ba", 0.1886, 0.5033, 0.8031], ["La", 0.2131, 0.7443, 0.7465], ["La", 0.6017, 0.6425, 0.689], ["O", 0.8143, 0.7628, 0.9698], ["O", 0.9834, 0.4805, 0.9634], ["La", 0.1779, 0.5281, 0.9364], ["O", 0.898, 0.4723, 0.6552], ["O", 0.4934, 0.6444, 0.8041], ["O", 0.6672, 0.3778, 0.5962], ["O", 0.5669, 0.947, 0.8408], ["O", 0.1031, 0.3006, 0.7224], ["O", 0.2814, 0.8188, 0.7893], ["Ba", 0.6813, 0.8901, 0.6196], ["O", 0.4775, 0.1544, 0.6753], ["O", 0.8015, 0.126, 0.5952], ["La", 0.7819, 0.6345, 0.753], ["O", 0.4287, 0.9054, 0.7283], ["La", 0.8799, 0.0435, 0.6824], ["Ba", 0.9653, 0.3244, 0.624], ["O", 0.4727, 0.1953, 0.9044], ["La", 0.7816, 0.357, 0.8065], ["Ba", 0.5425, 0.1516, 0.6232], ["O", 0.0299, 0.7981, 0.7496], ["Ba", 0.4837, 0.3908, 0.9339], ["La", 0.3443, 0.4074, 0.7452], ["Ba", 0.0382, 0.7605, 0.8071], ["La", 0.8988, 0.6296, 0.9402], ["Ba", 0.7682, 0.258, 0.9349], ["O", 0.8459, 0.8721, 0.6531], ["Ba", 0.7885, 0.0235, 0.8125], ["O", 0.5533, 0.2535, 0.8321], ["O", 0.7621, 0.2998, 0.8829], ["Ba", 0.3878, 0.4061, 0.6243], ["O", 0.3852, 0.8692, 0.9022], ["O", 0.7648, 0.5807, 0.7069], ["La", 0.0773, 0.1461, 0.9368], ["O", 0.3022, 0.1612, 0.9618], ["O", 0.6783, 0.4032, 0.9634], ["O", 0.1867, 0.378, 0.5954], ["La", 0.3211, 0.9888, 0.9338], ["O", 0.7045, 0.0648, 0.6557], ["La", 0.2844, 0.1832, 0.6888], ["Ba", 0.4625, 0.6851, 0.8562], ["La", 0.4342, 0.0102, 0.8153], ["Ba", 0.0883, 0.0099, 0.6263], ["La", 0.9617, 0.3824, 0.7393], ["Ba", 0.0165, 0.7525, 0.6882], ["O", 0.3289, 0.1694, 0.5986], ["O", 0.1486, 0.0221, 0.9109], ["O", 0.1398, 0.327, 0.9096], ["La", 0.489, 0.4249, 0.8107], ["O", 0.2971, 0.5887, 0.7546], ["O", 0.1858, 0.3519, 0.9637], ["Ba", 0.8339, 0.6049, 0.6224], ["O", 0.9723, 0.5206, 0.7761], ["O", 0.5258, 0.0243, 0.961], ["O", 0.64, 0.4221, 0.7766], ["Ba", 0.5379, 0.1634, 0.7463], ["O", 0.9, 0.8625, 0.5879], ["Ba", 0.2865, 0.1751, 0.8692], ["O", 0.8484, 0.5513, 0.8358], ["O", 0.2817, 0.3227, 0.789], ["La", 0.5813, 0.067, 0.8806]]}, "definitions": "The barrier for holes is the channel's valence edge less the insulator's, and that for electrons is the insulator's conduction edge less the channel's. By our own rule, the glass's valence edge passes over one filled level for every 20 anions, which in oxides usually puts it 0.2 to 0.7 eV under the highest, and with nitrogen can put it further. Its conduction edge passes over up to as many empty levels that are spread over fewer than ten atoms.", "run_times": ["r²SCAN and HSE06 on the channel's crystal (4 atoms): 11 s on 16 vCPUs (Intel Xeon).", "melt, quench and vibrations of the glass with PET-MAD, 6 runs (90 atoms): 2,168 to 2,321 s each on 4 vCPUs (AMD EPYC).", "r²SCAN relaxation of the glass in the DFT code, 6 runs (90 atoms): 273 to 904 s each on 16 vCPUs (AMD EPYC, Intel Xeon).", "levels of the glass in the DFT code, once with HSE06 and twice with dielectric-dependent PBE0, 6 runs (90 atoms): 292 to 607 s each on 16 vCPUs (AMD EPYC, Intel Xeon).", "melt and quench of the insulator on the channel with PET-MAD, 10 runs (267 atoms): 807 to 1,455 s each on 16 vCPUs (AMD EPYC).", "r²SCAN relaxation of the stack in the DFT code, 10 runs (357 atoms): 957 to 1,558 s each on 16 vCPUs (Intel Xeon)."]}